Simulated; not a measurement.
{"formula": "Ag2ZrF6", "space_group": "C2/c", "property": "electric field gradients and quadrupole couplings", "method": {"name": "r²SCAN", "program": "dft", "known_error": "In our tests on 74 crystals, 83 quadrupole couplings of various elements lay typically 10% from the measured ones, and within 25% four times in five, though small ones can be far off."}, "notes": ["The gradients are for atoms at rest. Vzz is the tensor's principal value of largest size. A coupling is the size of eQVzz/h, for the isotope's tabulated quadrupole moment Q (Stone, IAEA, INDC(NDS)-0833, 2021). A site's number counts its element's sites in the structure's order.", "The remaining notes are on the crystal's structure and ground state.", "r²SCAN puts Cu's and Ag's filled d levels too high, so such a compound's gap is typically 1 to 2 eV too narrow, and can close."], "caution": "The crystal's structure or ground state is in some doubt; see the notes after the results.", "values": {"sites": {"Ag": {"Vzz_1e21_V_per_m2": 5.62, "asymmetry": 0.38}, "Zr": {"Vzz_1e21_V_per_m2": 9.37, "asymmetry": 0.77, "Vzz_axis": "at 79° to its shortest bond (to F)", "isotope": "91Zr", "quadrupole_coupling_size_MHz": 39.9, "highest_NQR_line_MHz": 11.0}, "F1": {"Vzz_1e21_V_per_m2": -5.54, "asymmetry": 0.75}, "F2": {"Vzz_1e21_V_per_m2": 3.45, "asymmetry": 0.24}, "F3": {"Vzz_1e21_V_per_m2": 5.82, "asymmetry": 0.11}}}, "structure": {"cell": {"a": 6.363, "b": 10.996, "c": 6.768, "beta": 94.29}, "sites": [["Ag", "8f", 0.0105, 0.1618, 0.0085], ["Zr", "4e", 0, 0.5489, 0.25], ["F", "8f", 0.0436, 0.3969, 0.0535], ["F", "8f", 0.1964, 0.2995, 0.7255], ["F", "8f", 0.1986, 0.0118, 0.6766]], "relaxed_in": "r²SCAN", "starting_structure": "a guess, made by putting other elements into another crystal's structure, and relaxing or resizing it with learned potentials"}, "ground_state": {"method": "r²SCAN", "program": "dft", "energy_above_hull_meV_per_atom": 0, "magnetic_order": "none"}, "notes_on_the_results": {"notes": ["The remaining notes are on the crystal's structure and ground state.", "Learned potentials relaxed some other structures of this formula and put them higher, and DFT didn't calculate them, so one may still be lower."]}, "run_times": {"this_property": ["r²SCAN single point with electric field gradients (18 atoms, 180 k-points): 9 s on 16 vCPUs (AMD EPYC)."]}}